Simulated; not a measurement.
{"material": "amorphous SiO₂/largely crystalline HfO₂ with an oxide layer of 75% Bi and 25% La", "family": "dipole layers between amorphous silica and largely crystalline hafnia", "design": {"dopant": "La", "codopant": "Bi", "share": 75}, "added_cations_1e14_per_cm2": {"Bi": 5.44, "La": 1.81}, "method": "Learned potentials made this structure. NEP89 quenched the two films, and PET-MAD relaxed them, and then, with every mass set to 25 u, melted the middle of the stack at 5000 K, held it at 3200 K for 4.5 ps, cooled it to 1400 K in 9 ps and then to 100 K, and relaxed it. r²SCAN at 500 eV (PAW, Γ point, dipole correction) then relaxed it for up to 12 steps, towards 0.12 eV/Å. Atoms tagged 0 stayed where the potentials put them, and those tagged 2 moved as one body. The undoped stacks' and crystalline oxides' values were calculated beforehand in the DFT code, with the same PAW files. A threshold shift is the vacuum step of a blank, which is the same stack with a layer of HfO₂, less this stack's.", "check_against_measurements": "This method missed its check: for six elements, differences between mean shifts were 0.32 V off, where 0.25 was allowed and predicting no change gives 0.44. That supports a large change's direction, and not its size. The other quantities are unchecked. No measured shift was compared for Bi.", "limits": "There is no silicon channel, gate metal or fixed charge, and the layer was put at the interface by hand. The potentials have no explicit long-range electrostatics. PET-MAD's energies favour large dipoles more than r²SCAN's do, so it probably exaggerates differences between layers. The slab's free faces can set its gap. The melt's height is fixed by an assumed volume for each oxide, which the added thickness mostly repeats.", "note": "This is one small glass. Its step scatters from glass to glass by 0.6 to 1.2 V, depending on the layer, so only the mean of many is a prediction. A state's shares are as the DFT code divides it among the atoms, and another division would give other shares.", "zero_of_the_shifts": "The blank only adds HfO₂ to HfO₂, which should shift nothing, yet its vacuum step lies 0.26 ± 0.05 V from that of the stack with no layer, for an unknown cause. So the zero of these shifts is unsure by about that much, and those from the blank were mostly more negative than the measured ones.", "threshold_shift_of_all_cells_V": {"mean": -0.705, "standard_error": 0.06, "cells": 126, "mean_from_the_stack_with_no_layer": -0.448}, "r2SCAN": {"vacuum_step_hafnia_less_silica_eV": -1.889, "slab_gap_eV": 3.34, "highest_filled_state_shares": {"O": 0.78, "Si": 0.01, "Hf": 0.03, "Bi": 0.17, "La": 0.0}, "lowest_empty_state_shares": {"O": 0.46, "Si": 0.0, "Hf": 0.1, "Bi": 0.43, "La": 0.0}, "threshold_shift_V": 0.659, "largest_force_left_eV_per_angstrom": 0.102, "dopants": {"Bi": {"effective_coordination_number": 4.31, "oxygen_bond_angstrom": 2.234, "share_of_its_oxygens_on_Si": 0.2, "share_of_its_oxygens_on_Hf": 0.85}, "La": {"effective_coordination_number": 4.27, "oxygen_bond_angstrom": 2.346, "share_of_its_oxygens_on_Si": 0.56, "share_of_its_oxygens_on_Hf": 0.56}}, "Si_O_Si_bridges": 43, "oxygens_on_one_Si": 10, "O_O_bonds": 0}, "structure_from_the_learned_potentials": {"cell_angstrom": [10.5, 10.5, 30.0], "elements": "O Si O O Si Si O O O O O Si O Si O Si O O Si O O O O Si Si O Si O Si O Si O O O Si Si O O Si O O O Si O Si O Si Si Si O O O Si Si O O O Si O O O O O O O Si O O O O O O O O O Hf Hf O O O O O O O O Hf O O O O O O O Hf O O O O O O Hf Hf O O O O Hf O Hf Hf O O O Hf Hf O O O O Hf O O O Hf O Hf O O O Hf Hf Hf O Hf O Hf O Hf Hf Hf Hf O O Hf O O O Bi O Bi O O O La Bi Bi O O Bi Bi O O O La", "tags": "10000011001001100010110110111100101010111001000100110000111000100000101021221112222212211222121221111221111112211112122111212222222222111122111111111111111111111111", "positions_angstrom": [[8.334, 9.492, 9.882], [5.124, 1.172, 6.484], [5.323, 3.706, 8.822], [8.865, 1.651, 6.186], [7.66, 2.62, 6.705], [10.136, 1.412, 7.157], [8.123, 7.948, 11.877], [3.5, 0.574, 10.611], [8.237, 4.099, 6.453], [4.528, 6.225, 8.828], [0.083, 8.69, 12.484], [8.641, 9.618, 8.313], [7.549, 8.554, 5.462], [3.222, 1.085, 12.122], [2.738, 2.621, 12.228], [0.167, 6.698, 8.848], [8.772, 8.165, 7.611], [3.753, 8.69, 9.289], [2.832, 9.961, 9.646], [9.89, 0.076, 8.035], [9.384, 4.189, 10.462], [2.02, 0.133, 12.761], [0.75, 8.021, 8.051], [9.694, 7.49, 11.783], [1.643, 9.117, 12.169], [2.434, 0.303, 8.347], [7.219, 8.786, 10.813], [6.286, 9.835, 11.584], [2.277, 3.856, 11.23], [3.478, 4.369, 10.281], [5.025, 7.752, 8.872], [9.002, 6.321, 5.643], [7.303, 1.324, 12.941], [10.246, 2.674, 8.185], [9.381, 9.83, 17.01], [6.013, 2.256, 9.018], [8.295, 4.767, 20.069], [3.163, 4.462, 7.424], [10.184, 2.84, 9.887], [10.304, 3.57, 12.876], [6.109, 1.787, 10.56], [3.552, 1.296, 6.103], [1.809, 5.321, 7.122], [8.006, 1.824, 17.761], [9.44, 5.14, 6.671], [1.423, 5.681, 8.675], [2.34, 0.419, 6.738], [9.265, 4.56, 12.066], [8.935, 7.883, 6.003], [7.305, 10.165, 7.589], [1.666, 9.293, 10.553], [8.325, 1.632, 20.531], [4.047, 4.688, 8.816], [1.264, 8.144, 6.502], [5.156, 1.198, 8.121], [0.493, 4.634, 6.402], [6.219, 7.836, 9.969], [6.128, 0.927, 11.955], [9.735, 1.604, 10.805], [9.471, 5.82, 8.149], [0.996, 1.225, 6.332], [10.416, 8.448, 5.599], [9.816, 6.067, 12.497], [2.024, 6.709, 6.256], [6.22, 2.295, 5.993], [6.49, 9.203, 6.541], [7.465, 2.416, 8.31], [5.609, 8.139, 7.396], [10.2, 7.238, 10.271], [2.268, 9.375, 6.215], [1.237, 3.226, 10.2], [5.518, 10.246, 5.806], [4.396, 4.956, 24.488], [3.128, 4.839, 20.523], [6.88, 10.205, 22.721], [8.355, 3.205, 24.107], [9.488, 6.561, 20.305], [5.405, 10.355, 18.739], [5.418, 7.028, 14.409], [1.63, 3.202, 22.722], [4.398, 8.454, 24.485], [6.877, 3.206, 22.725], [9.603, 3.214, 22.52], [4.398, 1.455, 24.485], [0.055, 6.646, 18.605], [5.765, 4.956, 23.015], [4.356, 10.207, 22.528], [5.426, 6.628, 18.769], [2.683, 9.871, 19.299], [1.63, 6.702, 22.724], [1.956, 1.45, 24.535], [9.65, 1.457, 24.474], [7.675, 9.771, 19.796], [0.517, 4.952, 23.007], [10.105, 10.216, 18.455], [7.21, 8.456, 24.536], [1.955, 4.95, 24.537], [0.342, 1.408, 20.791], [2.521, 7.195, 19.81], [5.568, 1.426, 20.905], [9.536, 2.541, 16.691], [0.52, 8.451, 23.004], [4.352, 6.707, 22.529], [3.193, 3.167, 18.564], [10.294, 8.431, 20.797], [8.344, 4.732, 17.242], [6.864, 1.27, 19.192], [0.002, 3.113, 18.654], [6.499, 8.524, 18.611], [0.52, 1.451, 23.004], [7.211, 1.454, 24.535], [5.28, 8.46, 20.727], [8.717, 2.952, 14.984], [9.5, 10.292, 20.398], [4.366, 3.223, 20.327], [1.956, 8.453, 24.535], [2.821, 6.49, 17.276], [6.879, 6.705, 22.725], [1.633, 10.202, 22.719], [4.504, 6.412, 16.224], [0.964, 2.769, 16.104], [7.921, 6.895, 15.487], [9.649, 4.957, 24.481], [9.561, 3.221, 20.405], [9.65, 8.454, 24.476], [8.356, 6.703, 24.108], [4.35, 3.21, 22.53], [9.603, 6.706, 22.52], [7.208, 4.955, 24.538], [3.101, 3.201, 24.114], [8.357, 10.203, 24.105], [5.768, 1.454, 23.014], [9.606, 10.206, 22.52], [3.103, 10.201, 24.111], [5.507, 8.201, 16.746], [6.804, 5.013, 18.594], [3.113, 1.566, 20.54], [4.285, 6.57, 20.466], [3.102, 6.701, 24.114], [5.768, 8.455, 23.013], [4.236, 10.327, 20.42], [5.607, 4.978, 20.871], [0.242, 4.986, 20.849], [9.397, 6.538, 16.834], [7.773, 4.476, 12.631], [9.641, 0.556, 15.983], [2.676, 8.085, 12.82], [1.736, 8.242, 18.179], [4.7, 1.01, 12.783], [3.823, 6.336, 12.756], [5.715, 4.972, 16.725], [5.981, 3.179, 19.007], [0.105, 5.568, 15.722], [9.501, 1.409, 13.128], [1.839, 4.937, 18.786], [1.785, 1.484, 18.827], [10.084, 8.447, 16.525], [3.366, 5.602, 14.681], [1.317, 4.258, 14.606], [6.76, 8.567, 15.054], [2.048, 5.119, 12.207], [7.975, 7.032, 18.85], [7.784, 9.398, 17.158], [7.269, 4.633, 14.824]]}, "structure_after_r2SCAN": {"cell_angstrom": [10.5, 10.5, 30.0], "elements": "O Si O O Si Si O O O O O Si O Si O Si O O Si O O O O Si Si O Si O Si O Si O O O Si Si O O Si O O O Si O Si O Si Si Si O O O Si Si O O O Si O O O O O O O Si O O O O O O O O O Hf Hf O O O O O O O O Hf O O O O O O O Hf O O O O O O Hf Hf O O O O Hf O Hf Hf O O O Hf Hf O O O O Hf O O O Hf O Hf O O O Hf Hf Hf O Hf O Hf O Hf Hf Hf Hf O O Hf O O O Bi O Bi O O O La Bi Bi O O Bi Bi O O O La", "tags": "10000011001001100010110110111100101010111001000100110000111000100000101021221112222212211222121221111221111112211112122111212222222222111122111111111111111111111111", "positions_angstrom": [[8.316, 9.496, 9.882], [5.124, 1.172, 6.484], [5.323, 3.706, 8.822], [8.865, 1.651, 6.186], [7.66, 2.62, 6.705], [10.136, 1.412, 7.157], [8.092, 7.963, 11.879], [3.486, 0.563, 10.614], [8.237, 4.099, 6.453], [4.528, 6.225, 8.828], [0.035, 8.716, 12.465], [8.641, 9.618, 8.313], [7.549, 8.554, 5.462], [3.201, 1.084, 12.116], [2.757, 2.634, 12.223], [0.167, 6.698, 8.848], [8.772, 8.165, 7.611], [3.753, 8.69, 9.289], [2.82, 9.957, 9.641], [9.89, 0.076, 8.035], [9.539, 4.239, 10.378], [1.98, 0.149, 12.743], [0.75, 8.021, 8.051], [9.666, 7.497, 11.771], [1.596, 9.138, 12.145], [2.434, 0.303, 8.347], [7.195, 8.77, 10.783], [6.187, 9.782, 11.515], [2.248, 3.804, 11.164], [3.47, 4.356, 10.271], [5.025, 7.752, 8.872], [9.002, 6.321, 5.643], [7.28, 1.187, 12.902], [10.246, 2.674, 8.185], [9.218, 9.722, 16.617], [6.013, 2.256, 9.018], [8.106, 4.652, 19.719], [3.163, 4.462, 7.424], [10.208, 2.815, 9.856], [10.271, 3.553, 12.807], [6.08, 1.776, 10.558], [3.552, 1.296, 6.103], [1.809, 5.321, 7.122], [7.899, 1.667, 17.437], [9.44, 5.14, 6.671], [1.423, 5.681, 8.675], [2.34, 0.419, 6.738], [9.288, 4.569, 11.963], [8.935, 7.883, 6.003], [7.305, 10.165, 7.589], [1.632, 9.305, 10.531], [8.132, 1.521, 20.176], [4.047, 4.688, 8.816], [1.264, 8.144, 6.502], [5.156, 1.198, 8.121], [0.493, 4.634, 6.402], [6.233, 7.786, 9.947], [6.089, 0.871, 11.92], [9.663, 1.616, 10.756], [9.471, 5.82, 8.149], [0.996, 1.225, 6.332], [10.416, 8.448, 5.599], [9.792, 6.069, 12.472], [2.024, 6.709, 6.256], [6.22, 2.295, 5.993], [6.49, 9.203, 6.541], [7.465, 2.416, 8.31], [5.609, 8.139, 7.396], [10.177, 7.259, 10.259], [2.268, 9.375, 6.215], [1.298, 3.041, 10.147], [5.518, 10.246, 5.806], [4.203, 4.846, 24.083], [2.948, 4.745, 20.101], [6.688, 10.095, 22.316], [8.163, 3.096, 23.703], [9.294, 6.448, 19.927], [5.239, 10.253, 18.352], [5.32, 6.962, 14.057], [1.438, 3.092, 22.317], [4.205, 8.344, 24.08], [6.685, 3.097, 22.32], [9.41, 3.104, 22.115], [4.206, 1.345, 24.08], [-0.136, 6.542, 18.245], [5.573, 4.846, 22.61], [4.163, 10.098, 22.123], [5.204, 6.557, 18.35], [2.538, 9.791, 18.84], [1.438, 6.592, 22.319], [1.763, 1.34, 24.13], [9.458, 1.348, 24.069], [7.503, 9.662, 19.417], [0.324, 4.843, 22.602], [9.949, 10.086, 18.066], [7.017, 8.347, 24.131], [1.762, 4.84, 24.132], [0.158, 1.303, 20.384], [2.336, 7.161, 19.461], [5.373, 1.314, 20.51], [9.34, 2.544, 16.392], [0.327, 8.342, 22.6], [4.159, 6.598, 22.125], [3.001, 3.056, 18.165], [10.114, 8.324, 20.41], [8.161, 4.586, 16.924], [6.686, 1.165, 18.82], [-0.16, 3.067, 18.284], [6.328, 8.432, 18.217], [0.328, 1.342, 22.599], [7.018, 1.345, 24.13], [5.107, 8.358, 20.343], [8.508, 2.916, 14.694], [9.316, 10.181, 20.001], [4.17, 3.11, 19.914], [1.763, 8.344, 24.131], [2.667, 6.444, 16.913], [6.687, 6.595, 22.321], [1.44, 10.093, 22.314], [4.387, 6.373, 15.925], [0.736, 2.498, 15.692], [7.76, 6.724, 15.128], [9.456, 4.848, 24.076], [9.361, 3.112, 20.022], [9.458, 8.344, 24.071], [8.164, 6.594, 23.704], [4.158, 3.101, 22.125], [9.41, 6.596, 22.115], [7.016, 4.845, 24.133], [2.908, 3.091, 23.709], [8.164, 10.094, 23.701], [5.575, 1.345, 22.609], [9.414, 10.096, 22.115], [2.91, 10.092, 23.706], [5.377, 8.166, 16.35], [6.598, 4.92, 18.256], [2.92, 1.455, 20.146], [4.085, 6.488, 20.06], [2.91, 6.592, 23.709], [5.576, 8.346, 22.608], [4.059, 10.216, 20.015], [5.424, 4.886, 20.44], [0.064, 4.874, 20.451], [9.216, 6.394, 16.482], [7.744, 4.481, 12.353], [9.435, 0.463, 15.608], [2.612, 8.094, 12.792], [1.543, 8.141, 17.793], [4.679, 1.0, 12.779], [3.731, 6.343, 12.494], [5.536, 4.88, 16.412], [5.799, 3.056, 18.616], [0.009, 5.346, 15.557], [9.496, 1.329, 13.081], [1.642, 4.828, 18.38], [1.601, 1.359, 18.424], [9.895, 8.322, 16.125], [3.369, 5.497, 14.38], [1.285, 4.127, 14.386], [6.696, 8.466, 14.669], [1.896, 5.09, 12.063], [7.774, 6.903, 18.488], [7.631, 9.282, 16.794], [6.97, 4.475, 14.456]]}, "run_times": ["melt and quench of 2 cells with the learned potential PET-MAD, 64 runs (164 atoms): 2,636 to 8,797 s each on 4 vCPUs (AMD EPYC, Intel Xeon).", "r²SCAN relaxation, 127 runs (164 atoms): 116 to 1,249 s each on 16 vCPUs (AMD EPYC, Intel Xeon).", "HSE06 single point, 4 runs (164 atoms): 659 to 1,110 s each on 16 vCPUs (Intel Xeon)."]}